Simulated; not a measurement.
{"formula": "InGaS3", "space_group": "Cmc2_1", "property": "piezoelectric response", "method": {"name": "r²SCAN+rVV10, from the Berry phases and stresses of strained cells, the Born charges and the vibrations at Γ, at 0 K, with the response to a field in r²SCAN", "program": "dft", "known_error": "In our tests of r²SCAN on three crystals like wurtzite, d₃₃ was 2 to 20% from the measured one, and a soft crystal's coefficients, or those whose electrons' and atoms' parts largely cancel, can be much further off."}, "notes": ["The coefficients are the independent ones of one domain, in Voigt's notation, with x along a and y in the plane of a and b. e is for a held strain, and d for a free crystal.", "The remaining notes are on the crystal's structure and ground state.", "The gap in r²SCAN+rVV10 is typically 20 to 30% too narrow, by our tests."], "caution": "Some of these results are doubtful; see the notes after them.", "structure": {"cell": {"a": 3.763, "b": 19.235, "c": 6.158}, "sites": [["In", "4a", 0, 0.1667, 0], ["Ga", "4a", 0, 0.3855, 0.0555], ["S", "4a", 0, 0.0646, 0.7064], ["S", "4a", 0, 0.2797, 0.2403], ["S", "4a", 0, 0.3969, 0.6948]], "relaxed_in": "r²SCAN+rVV10", "starting_structure": "a calculated one from the Materials Project"}, "values": {"largest_longitudinal_e_C_per_m2": 0.24, "largest_longitudinal_d_pC_per_N": null, "largest_shear_d_pC_per_N": null, "size_of_hydrostatic_d_pC_per_N": 0.7, "largest_longitudinal_g_mV_m_per_N": null, "largest_thickness_coupling_k2_percent": 0.4, "largest_shear_thickness_coupling_k2_percent": null, "largest_clamped_film_e31f_C_per_m2": 0.2, "largest_harvesting_figure_GPa": 0.5, "e_C_per_m2": {"e15": 0.12, "e24": 0.05, "e31": -0.04, "e32": 0.03, "e33": -0.24}, "d_pC_per_N": null, "elastic_constants_GPa": {"C11": 118, "C12": 21.3, "C13": 31.5, "C22": 40.5, "C23": 12.3, "C33": 128, "C44": 3.5, "C55": 32.5, "C66": 15.9}}, "ground_state": {"method": "r²SCAN+rVV10", "program": "dft", "energy_above_hull_meV_per_atom": 0, "magnetic_order": "none"}, "notes_on_the_results": {"notes": ["Strain coefficients, for a free crystal, as calculated but too unsure to count: d₁₅ = 3.6, d₂₄ = 15.0, d₃₁ = −0.1, d₃₂ = 1.4 and d₃₃ = −2.0 pC/N.", "The longitudinal e is largest in size along c, at −0.24 C/m². Of that, +0.39 comes from the electrons with the atoms held, and −0.63 from the atoms' shifts.", "A plate's most nearly longitudinal thickness vibration has a coupling k² of up to 0.4%, with the plate's normal along c. Along it, the static permittivity with the cell held is 12.5, and the stiffness against stretching is 128 GPa. A shear thickness vibration's k² is too unsure to count as a result, since a small error in the forces would change it by more than a quarter.", "In a film that its substrate holds in the plane, the transverse coefficient e₃₁,f, which is the charge on its faces for a stretch in the plane, is up to 0.20 C/m² in size, with the film's normal along (x, y, z) = (0.86, 0.00, 0.52). The harvesting figure e₃₁,f²/ε is up to 0.5 GPa, with the normal along (x, y, z) = (0.00, 0.99, 0.17), where the film's relative permittivity is 6.9.", "The strain coefficients d are too unsure to count one by one, since together they would change by more than a quarter with C₁₁, C₂₂, … C₆₆ each 1 GPa stiffer and the vibrations stiffer by their likely error. Most of that change comes from the vibrations, the lowest of which is at 43 cm⁻¹. So stiffened, the largest longitudinal d would be 3.3 pC/N, a plate's largest voltage coefficient g would be 45.7 mV m/N and the largest shear coefficient would be 8.2 pC/N. The hydrostatic coefficient, which is the polarisation that an equal pressure on all sides gives, is less sensitive, and is 0.7 pC/N in size. For a field along the polar axis, in whichever sense gives the larger result, the least of the three principal strain coefficients is −1.4 pC/N.", "Those oversensitive figures came out as follows: the shear k² 1.3%, the largest longitudinal d 6.0 pC/N, a plate's largest g 80.8 mV m/N and the largest shear coefficient 15.0 pC/N."]}, "run_times": {"this_property": ["r²SCAN+rVV10 finite-difference Γ-point phonons with their ground state (10 atoms, 60 k-points): 2.9 min on 16 vCPUs (AMD EPYC).", "r²SCAN DFPT permittivity and Born charges with their ground state (10 atoms, 60 k-points, 120-point k-mesh for the field's response in a reduced basis): 2.2 min on 16 vCPUs (Intel Xeon).", "r²SCAN+rVV10 single point with Berry-phase polarisation (10 atoms, 196 k-points): 56 s on 4 vCPUs (AMD EPYC).", "r²SCAN+rVV10 single point with Berry-phase polarisation, 6 runs (10 atoms, 196 k-points): 23 to 44 s each on 16 vCPUs (AMD EPYC), summing to 3.1 min.", "Together these used 2.3 vCPU-hours."]}}